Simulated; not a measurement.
{"property": "binding energies and charge levels of a defect pair", "host": "orthorhombic Si₂N₂O", "formula": "Si2N2O", "space_group": "Cmc2_1", "defect": "Al on a site of Si next to Al on a site of Si", "symbol": "Al_Si–Al_Si", "method": "The defects' values and the gaps are calculated by DFT, and not measured. The main ones are the hybrid HSE06's, with PBE0's and r²SCAN's beside them where those were obtained. The program is the DFT code, a plane-wave PAW code, at 420 eV, with one mean-value k-point in each supercell. In every functional the cell is held at r²SCAN's lattice, and the host's sites and the distances between them are r²SCAN's. At each charge r²SCAN relaxed many starts in the small cell (sites, bonds made or broken, spins and random moves), and the best of those in the main cell. HSE06 then relaxed the best few at the charges that might be stable, with further starts where a carrier might settle on one atom. PBE0, whose gap is wider, relaxed HSE06's lowest states again. Charged cells have Kumagai and Oba's correction (Phys. Rev. B 89, 195205), by our own code, with the static permittivity. Band edges are the perfect crystal's in the same functional, a hybrid's from a coarse mesh plus r²SCAN's change to a fine one, and they aren't shifted to the measured gap. As a check of the size, r²SCAN's lowest structures were relaxed again in the large cell. There is no spin–orbit coupling, dispersion term or vibrational energy. Each run's spin is collinear and fixed. Open shells with no net spin were tried only on dangling bonds in a covalent crystal, or where some moments had turned over by themselves. Holes on separate anions were mostly tried only with parallel spins, so their net spin is undecided.", "known_error": "Against 60 measured levels of pairs, most of them in Si and none a deep one in an oxide, this method's HSE06 missed by 0.09 eV on average and by at most 0.42, so close levels or spins may be in the wrong order, and 14 of the 60 came out metastable or at or beyond a band's edge. Against 18 measured binding energies HSE06 missed by 0.21 eV on average and by at most 0.74, nearly always binding too strongly. Other functionals' values weren't checked against measurements. Levels in wide-gap oxides and nitrides are probably less sure, since they move with the share of exact exchange. The large cell moved about 95% of r²SCAN's levels and bindings by 0.09 eV or less, though it tends to move a layered host's further. Searching 61 defects again, with three times the random moves, found a lower state in HSE06 for 5 of them, by 0.2 to 0.5 eV, and at 7 of 183 stable charges.", "definitions": "The two parts are nearest neighbours of their kinds of site, and an interstitial lies beside its partner or on an atom beside it. A binding energy is the separate parts' energy less the pair's, so it's positive where they attract. At a fixed charge the parts share it in the cheapest way that their counted states allow, which may leave a hole (h⁺) or an electron (e⁻) to the crystal. At a given Fermi level each has its own stable charge, and electrons come and go at that level. A neutral defect is the lowest of its neutral state and its charged ones with their carriers given to the crystal, at the band's edge or self-trapped. Each charge has the lowest sites, shape and spin that were found for it, so a level may join states on unlike sites. Levels are thermodynamic. Stable charges, structures and unlabelled values are HSE06's. A level at or just beyond an edge is of a localised state, and may lie inside the real gap, above all where HSE06's is too narrow. Another functional's values are for the same charges, from its own valence band, and may lie outside its own gap. They're left out where no such state was obtained in it, or its lowest isn't counted. A state isn't counted if a carrier has over 30% of its weight spread on the far half of the atoms, so shallow, hydrogen-like levels are missing, and such a donor or acceptor shows as charged across the gap. Nor is one in which the host breaks down at an extreme charge, by joining its anions with more holes than the parts bring or by further atoms leaving their sites, though most that have a milder charge's shape do count, as do most pairs with v_O at +2. Such states weren't searched in full. A state's energy is its cell's less the perfect cell's, with its electrons exchanged at the valence band's top and no reservoir for its atoms. Its nearest atoms are in Å from its middle. An atom's moment is the spin in its share of the cell, which can be a neighbour's dangling bond's. A small v is a vacancy.", "notes_with_values_in_HSE06_unless_they_name_another_method": [], "band_gap_eV": {"HSE06": 6.61, "PBE0": 7.36, "r2SCAN": 5.61}, "binding_energies": {"at_fixed_charge": [{"reaction": "Al_Si(0) + Al_Si(+1) → Al_Si–Al_Si(+1)", "binding_eV": {"HSE06": 0.25, "PBE0": 0.25}}, {"reaction": "Al_Si(0) + Al_Si(0) → Al_Si–Al_Si(0)", "binding_eV": {"HSE06": 0.29, "PBE0": 0.29, "r2SCAN": 0.15, "r2SCAN_in_the_large_cell": 0.16}}, {"reaction": "Al_Si(-1) + Al_Si(0) → Al_Si–Al_Si(-1)", "binding_eV": {"HSE06": 0.34, "PBE0": 0.35, "r2SCAN": 0.18, "r2SCAN_in_the_large_cell": 0.19}}, {"reaction": "Al_Si(-1) + Al_Si(-1) → Al_Si–Al_Si(-2)", "binding_eV": {"HSE06": -0.89, "PBE0": -0.89, "r2SCAN": -0.88, "r2SCAN_in_the_large_cell": -0.89}}], "by_fermi_level_in_HSE06": [{"fermi_level": "the valence band's top", "reaction": "Al_Si(+1) + Al_Si(+1) + e⁻ → Al_Si–Al_Si(+1)", "binding_eV": {"HSE06": 0.19}}, {"fermi_level": "mid-gap", "reaction": "Al_Si(-1) + Al_Si(-1) → Al_Si–Al_Si(-2)", "binding_eV": {"HSE06": -0.89}}, {"fermi_level": "the conduction band's bottom", "reaction": "Al_Si(-1) + Al_Si(-1) → Al_Si–Al_Si(-2)", "binding_eV": {"HSE06": -0.89}}], "between_neutral_defects_in_HSE06": {"binding_eV": {"HSE06": 0.29}, "with_their_carriers_in_the_crystal": []}}, "stable_charges_in_HSE06": [1, 0, -1, -2], "charge_transition_levels": [{"transition": "(+1/0)", "above_valence_band_eV": {"HSE06": 0.01, "PBE0": 0.39}, "below_conduction_band_in_HSE06_eV": 6.59}, {"transition": "(0/-1)", "above_valence_band_eV": {"HSE06": 0.73, "PBE0": 1.11, "r2SCAN": 0.33, "r2SCAN_in_the_large_cell": 0.33}, "below_conduction_band_in_HSE06_eV": 5.88}, {"transition": "(-1/-2)", "above_valence_band_eV": {"HSE06": 2.02, "PBE0": 2.41, "r2SCAN": 1.41, "r2SCAN_in_the_large_cell": 1.43}, "below_conduction_band_in_HSE06_eV": 4.59}], "parts_alone": {"Al_Si": {"stable_charges_in_HSE06": [1, 0, -1], "charge_transition_levels": [{"transition": "(+1/0)", "above_valence_band_eV": {"HSE06": 0.05, "PBE0": 0.43}, "below_conduction_band_in_HSE06_eV": 6.55}, {"transition": "(0/-1)", "above_valence_band_eV": {"HSE06": 0.78, "PBE0": 1.16, "r2SCAN": 0.36, "r2SCAN_in_the_large_cell": 0.36}, "below_conduction_band_in_HSE06_eV": 5.83}]}}, "states": [{"method": "HSE06", "charge": 2, "stable_for_fermi_levels_eV": null, "net_spin_μB": 4, "structure": "One Al lies on a 4-fold site of Si, with 1 O at 1.68 Å and 3 N at 1.80 to 1.90 Å. One Al lies on a 4-fold site of Si, with 1 O at 1.69 Å and 3 N at 1.78 to 1.89 Å. Those two atoms are 3.22 Å apart. Its largest moments, in μB, are 0.85 on N, 0.78 on N, 0.75 on N and 0.71 on N.", "energy_eV": {"HSE06": 201.844}, "of_which_Kumagai_Oba_correction_eV": 0.916}, {"method": "HSE06", "charge": 1, "stable_for_fermi_levels_eV": [0.0, 0.01], "net_spin_μB": 3, "structure": "One Al lies on a 4-fold site of Si, with 1 O at 1.68 Å and 3 N at 1.80 to 1.90 Å. One Al lies on a 4-fold site of Si, with 1 O at 1.67 Å and 3 N at 1.79 to 1.89 Å. Those two atoms are 3.23 Å apart. Its largest moments, in μB, are 0.85 on N, 0.77 on N and 0.75 on N.", "energy_eV": {"HSE06": 201.222}, "of_which_Kumagai_Oba_correction_eV": 0.22, "nearest_atoms": ["Al 0.74 -1.43 -0.05", "Al -0.74 1.43 0.05", "O -2.38 1.75 0.21", "O 2.33 -1.06 0.34", "N 0.38 2.58 0.83", "N 0.22 -1.61 -1.76", "N -0.33 -0.21 0.86", "N -0.22 1.11 -1.74", "N 0.22 -3.04 0.82"]}, {"method": "HSE06", "charge": 0, "stable_for_fermi_levels_eV": [0.01, 0.73], "net_spin_μB": 2, "structure": "One Al lies on a 4-fold site of Si, with 1 O at 1.70 Å and 3 N at 1.81 to 1.87 Å. One Al lies on a 4-fold site of Si, with 1 O at 1.68 Å and 3 N at 1.79 to 1.89 Å. Those two atoms are 3.27 Å apart. Its largest moments, in μB, are 0.83 on N, 0.73 on N and 0.11 on N.", "energy_eV": {"HSE06": 201.233}, "of_which_Kumagai_Oba_correction_eV": 0, "nearest_atoms": ["Al 0.74 -1.46 -0.02", "Al -0.74 1.46 0.02", "O -2.37 1.80 0.17", "O 2.33 -0.97 0.28", "N 0.39 2.62 0.80", "N 0.27 -3.01 0.79", "N 0.25 -1.57 -1.78", "N -0.31 -0.16 0.83", "N -0.21 1.15 -1.77"], "next_state_found": {"method": "HSE06", "higher_by_eV": {"HSE06": 0.09}, "net_spin_μB": 2, "structure": "One Al lies on a 4-fold site of Si, with 1 O at 1.70 Å and 3 N at 1.80 to 1.88 Å. One Al lies on a 4-fold site of Si, with 1 O at 1.68 Å and 3 N at 1.80 to 1.89 Å. Those two atoms are 3.16 Å apart. Its largest moments, in μB, are 0.83 on N and 0.78 on N."}}, {"method": "HSE06", "charge": -1, "stable_for_fermi_levels_eV": [0.73, 2.02], "net_spin_μB": 1, "structure": "One Al lies on a 4-fold site of Si, with 1 O at 1.70 Å and 3 N at 1.81 to 1.87 Å. One Al lies on a 4-fold site of Si, with 1 O at 1.70 Å and 3 N at 1.81 to 1.89 Å. Those two atoms are 3.25 Å apart. Its largest moments, in μB, are 0.83 on N.", "energy_eV": {"HSE06": 201.963}, "of_which_Kumagai_Oba_correction_eV": 0.27, "nearest_atoms": ["Al 0.74 -1.45 0.00", "Al -0.74 1.45 0.00", "O -2.37 1.77 0.35", "O 2.34 -0.99 0.37", "N 0.27 -1.58 -1.74", "N -0.30 1.18 -1.74", "N 0.37 2.61 0.84", "N 0.28 -3.01 0.83", "N -0.30 -0.16 0.88"], "next_state_found": {"method": "HSE06", "higher_by_eV": {"HSE06": 0.05}, "net_spin_μB": 1, "structure": "One Al lies on a 4-fold site of Si, with 1 O at 1.70 Å and 3 N at 1.81 to 1.87 Å. One Al lies on a 4-fold site of Si, with 1 O at 1.70 Å and 3 N at 1.81 to 1.87 Å. Those two atoms are 3.12 Å apart. Its largest moments, in μB, are 0.83 on N."}}, {"method": "HSE06", "charge": -2, "stable_for_fermi_levels_eV": [2.02, 6.61], "net_spin_μB": 0, "structure": "One Al lies on a 4-fold site of Si, with 1 O at 1.73 Å and 3 N at 1.79 to 1.85 Å. One Al lies on a 4-fold site of Si, with 1 O at 1.73 Å and 3 N at 1.79 to 1.84 Å. Those two atoms are 3.08 Å apart.", "energy_eV": {"HSE06": 203.978}, "of_which_Kumagai_Oba_correction_eV": 1.079, "nearest_atoms": ["Al 0.69 -1.38 0.00", "Al -0.69 1.38 0.00", "O -2.33 1.88 0.26", "O 2.35 -1.00 0.30", "N -0.39 -0.20 0.80", "N 0.32 -1.56 -1.79", "N 0.40 2.64 0.79", "N -0.27 1.19 -1.79", "N 0.36 -3.03 0.77"], "next_state_found": {"method": "HSE06", "higher_by_eV": {"HSE06": 0.16}, "net_spin_μB": 0, "structure": "One Al lies on a 4-fold site of Si, with 1 O at 1.68 Å and 3 N at 1.84 to 1.85 Å. One Al lies on a 4-fold site of Si, with 1 O at 1.68 Å and 3 N at 1.84 to 1.85 Å. Those two atoms are 3.10 Å apart."}}, {"method": "HSE06", "charge": -3, "stable_for_fermi_levels_eV": null, "net_spin_μB": 1, "structure": "One Al lies on a 4-fold site of Si, with 1 O at 1.73 Å and 3 N at 1.80 to 1.85 Å. One Al lies on a 4-fold site of Si, with 1 O at 1.72 Å and 3 N at 1.79 to 1.86 Å. Those two atoms are 2.95 Å apart. Its largest moments, in μB, are 0.35 on Si.", "energy_eV": {"HSE06": 211.875}, "of_which_Kumagai_Oba_correction_eV": 2.296}], "search": {"charges_tried": [-4, -3, -2, -1, 0, 1, 2], "r2SCAN_relaxations_in_the_small_cell": 409, "r2SCAN_relaxations_in_the_main_cell": 37, "HSE06_relaxations": 24}, "host_crystal": {"lattice": "relaxed in r²SCAN", "primitive_cell_Å": ["0.0000 0.0000 4.8561", "4.4422 2.7507 0.0000", "-4.4422 2.7507 0.0000"], "atoms_Å": ["Si -2.8714 3.5795 4.8557", "Si 2.8714 1.9219 2.4276", "Si 2.8714 3.5795 4.8557", "Si -2.8714 1.9219 2.4276", "O 0.0000 1.1598 0.2482", "O 0.0000 4.3416 2.6763", "N -2.5025 3.4336 3.1812", "N 2.5025 2.0679 0.7531", "N 2.5025 3.4336 3.1812", "N -2.5025 2.0679 0.7531"], "static_permittivity_in_r2SCAN_xx_yy_zz": [5.3, 6.1, 6.4], "supercells": {"small": {"atoms": 80, "nearest_image_Å": 10.4}, "main": {"atoms": 160, "nearest_image_Å": 13.5, "matrix": [[-2, 2, 1], [-2, -2, -1], [0, -2, 1]], "k_point": [0.23, 0.27, -0.25]}, "large": {"atoms": 320, "nearest_image_Å": 17.2}}}, "run_times": ["search of many r²SCAN relaxations, four at a time, in the small cell, 8 runs (80 atoms): 625 to 3,980 s each on 16 vCPUs (AMD EPYC, Intel Xeon).", "r²SCAN relaxation, in the main cell, 38 runs: 28 to 216 s each on 8 vCPUs (AMD EPYC, Intel Xeon).", "HSE06 band edges, in the primitive cell (10 atoms): 25 s on 32 vCPUs (AMD EPYC).", "r²SCAN band edges, in the primitive cell, 2 runs (10 atoms): 5 to 22 s each on 32 vCPUs (AMD EPYC).", "HSE06 relaxation, in the main cell, 25 runs: 5 to 18 s each on one H100.", "r²SCAN relaxation, in the large cell, 5 runs: 4 to 8 s each on one H100.", "PBE0 relaxation, in the main cell, 5 runs: 5 to 10 s each on one H100.", "PBE0 band edges, in the primitive cell (10 atoms): 18 s on 32 vCPUs (AMD EPYC)."]}